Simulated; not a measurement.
{"formula": "La2ZnTi2O8", "space_group": "P-4m2", "property": "electric field gradients and quadrupole couplings", "method": {"name": "r²SCAN", "program": "dft", "known_error": "In our tests on 74 crystals, 83 quadrupole couplings of various elements lay typically 10% from the measured ones, and within 25% four times in five, though small ones can be far off."}, "notes": ["The gradients are for atoms at rest. Vzz is the tensor's principal value of largest size. A coupling is the size of eQVzz/h, for the isotope's tabulated quadrupole moment Q (Stone, IAEA, INDC(NDS)-0833, 2021). A site's number counts its element's sites in the structure's order.", "The remaining notes are on the crystal's structure and ground state.", "The gap in r²SCAN is typically 20 to 30% too narrow, by our tests."], "caution": "Some of these results are doubtful; see the notes after them.", "values": {"sites": {"La": {"Vzz_1e21_V_per_m2": -12.5, "asymmetry": 0.31, "Vzz_axis": "along c (towards a neighbouring O)", "isotope": "139La", "quadrupole_coupling_size_MHz": 62.2, "highest_NQR_line_MHz": 13.2}, "Zn": {"Vzz_1e21_V_per_m2": 7.75, "asymmetry": 0.0, "isotope": "67Zn", "quadrupole_coupling_size_MHz": 22.9, "highest_NQR_line_MHz": 6.86}, "Ti": {"Vzz_1e21_V_per_m2": 3.53, "asymmetry": 0.04, "isotope": "49Ti", "quadrupole_coupling_size_MHz": 21.1, "highest_NQR_line_MHz": 4.51}, "O1": {"Vzz_1e21_V_per_m2": -3.16, "asymmetry": 0.59, "isotope": "17O", "quadrupole_coupling_size_MHz": 1.95, "highest_NQR_line_MHz": 0.553}, "O2": {"Vzz_1e21_V_per_m2": 3.2, "asymmetry": 0.83, "isotope": "17O", "quadrupole_coupling_size_MHz": 1.98, "highest_NQR_line_MHz": 0.539}, "O3": {"Vzz_1e21_V_per_m2": -1.56, "asymmetry": 0.22, "isotope": "17O", "quadrupole_coupling_size_MHz": 0.967, "highest_NQR_line_MHz": 0.287}, "O4": {"Vzz_1e21_V_per_m2": 6.07, "asymmetry": 0.65, "isotope": "17O", "quadrupole_coupling_size_MHz": 3.76, "highest_NQR_line_MHz": 1.05}}}, "structure": {"cell": {"a": 3.69, "c": 12.695}, "sites": [["La", "2g", 0, 0.5, 0.3844], ["Zn", "1a", 0, 0, 0], ["Ti", "2g", 0, 0.5, 0.7942], ["O", "2e", 0, 0, 0.2454], ["O", "2f", 0.5, 0.5, 0.2502], ["O", "2g", 0, 0.5, 0.5741], ["O", "2g", 0, 0.5, 0.9353]], "relaxed_in": "r²SCAN", "starting_structure": "a calculated one from the Materials Project"}, "ground_state": {"method": "r²SCAN", "program": "dft", "energy_above_hull_meV_per_atom": 90, "magnetic_order": "none"}, "notes_on_the_results": {"notes": ["Where the asymmetry is near 1, Vzz's sign and axis say little."]}, "run_times": {"this_property": ["r²SCAN single point with electric field gradients (13 atoms, 196 k-points): 15 s on 4 vCPUs (AMD EPYC)."]}}